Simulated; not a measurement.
{"series": "dissociative adsorption, as the face changes (reaction: PH₃(g) → PH₂* + H*; crystal: 4H-SiC; cover of the other sites: H; site: an atom of a step's edge and the lower terrace's nearest)", "what_changes": "the face", "about": "These values are gathered from the members' own records, and the series may have further members that aren't given here. A pair of members is compared in the methods that have both. The methods disagree on it if two put it in opposite orders, each by more than any stated margin, and it's otherwise too close to tell if one is within that margin. Signs are counted likewise. A percentage is null where the mean size is within the margin. Agreement between methods doesn't show that they're right.", "quantities": [{"quantity": "the barrier from the lowest earlier minimum on the surface to the saddle, in eV", "methods_and_checks": ["Plane-wave PAW DFT on slabs in the DFT code, with no zero-point terms. A learned potential proposed the structures, r²SCAN+rVV10 converged them, and any other method is a single point on those. This sort of step missed our check against measurements. Against 3 measured activation energies of hydrides' and HCl's sticking on Si(001) and Ge(001), with zero-point terms added and the lowest of our mechanisms for each, r²SCAN+rVV10 was off by 0.33 eV on average (98% of their mean size), and too low in each. On the same structures the error was 0.26 eV (77%) in HSE06-D3(BJ), 0.21 eV (62%) in rev-vdW-DF2, 0.19 eV (57%) in RPBE. An apparent activation energy of sticking is only a rough measure of the saddle's energy from the gas. RPBE has no dispersion term, so can put a state that dispersion binds, as it does a large adsorbed molecule, far too high. The methods' agreement is therefore also counted without it."], "members": [{"member": "(000-1) with bilayer steps, at an atom of a step's edge and the lower terrace's nearest (bare Si and bare C)", "r²SCAN+rVV10": 0.19, "HSE06-D3(BJ)": 0.21, "rev-vdW-DF2": 0.2, "RPBE": 0.18}, {"member": "(0001) with bilayer steps, at an atom of a step's edge and the lower terrace's nearest (bare C and bare Si)", "r²SCAN+rVV10": 0.11, "HSE06-D3(BJ)": 0.1, "rev-vdW-DF2": 0.11, "RPBE": 0.12}], "agreement": {"margin": 0.03, "all methods but RPBE": {"on_each_member's_sign": {"agree": 2, "disagree": 0}, "on_each_pair's_order": {"agree": 1, "disagree": 0}}, "all methods": {"on_each_member's_sign": {"agree": 2, "disagree": 0}, "on_each_pair's_order": {"agree": 1, "disagree": 0}}, "HSE06-D3(BJ) against r²SCAN+rVV10": {"on_each_member's_sign": {"agree": 2, "disagree": 0}, "on_each_pair's_order": {"agree": 1, "disagree": 0}, "mean_difference": 0.005, "mean_absolute_difference_as_percent_of_the_mean_size": 10.0, "mean_absolute_difference_in_changes_between_members_as_percent_of_their_mean_size": 37.5}, "rev-vdW-DF2 against r²SCAN+rVV10": {"on_each_member's_sign": {"agree": 2, "disagree": 0}, "on_each_pair's_order": {"agree": 1, "disagree": 0}, "mean_difference": 0.005, "mean_absolute_difference_as_percent_of_the_mean_size": 3.3, "mean_absolute_difference_in_changes_between_members_as_percent_of_their_mean_size": 12.5}, "RPBE against r²SCAN+rVV10": {"on_each_member's_sign": {"agree": 2, "disagree": 0}, "on_each_pair's_order": {"agree": 1, "disagree": 0}, "mean_difference": 0.0, "mean_absolute_difference_as_percent_of_the_mean_size": 6.7, "mean_absolute_difference_in_changes_between_members_as_percent_of_their_mean_size": 25.0}}}, {"quantity": "the largest rise on the whole way from the reactants to the products, any desorption included, in eV", "methods_and_checks": ["Plane-wave PAW DFT on slabs in the DFT code, with no zero-point terms. A learned potential proposed the structures, r²SCAN+rVV10 converged them, and any other method is a single point on those. This sort of step missed our check against measurements. Against 3 measured activation energies of hydrides' and HCl's sticking on Si(001) and Ge(001), with zero-point terms added and the lowest of our mechanisms for each, r²SCAN+rVV10 was off by 0.33 eV on average (98% of their mean size), and too low in each. On the same structures the error was 0.26 eV (77%) in HSE06-D3(BJ), 0.21 eV (62%) in rev-vdW-DF2, 0.19 eV (57%) in RPBE. An apparent activation energy of sticking is only a rough measure of the saddle's energy from the gas. RPBE has no dispersion term, so can put a state that dispersion binds, as it does a large adsorbed molecule, far too high. The methods' agreement is therefore also counted without it."], "members": [{"member": "(000-1) with bilayer steps, at an atom of a step's edge and the lower terrace's nearest (bare Si and bare C)", "r²SCAN+rVV10": 0.19, "HSE06-D3(BJ)": 0.21, "rev-vdW-DF2": 0.2, "RPBE": 0.18}, {"member": "(0001) with bilayer steps, at an atom of a step's edge and the lower terrace's nearest (bare C and bare Si)", "r²SCAN+rVV10": 0.11, "HSE06-D3(BJ)": 0.1, "rev-vdW-DF2": 0.11, "RPBE": 0.12}], "agreement": {"margin": 0.03, "all methods but RPBE": {"on_each_member's_sign": {"agree": 2, "disagree": 0}, "on_each_pair's_order": {"agree": 1, "disagree": 0}}, "all methods": {"on_each_member's_sign": {"agree": 2, "disagree": 0}, "on_each_pair's_order": {"agree": 1, "disagree": 0}}, "HSE06-D3(BJ) against r²SCAN+rVV10": {"on_each_member's_sign": {"agree": 2, "disagree": 0}, "on_each_pair's_order": {"agree": 1, "disagree": 0}, "mean_difference": 0.005, "mean_absolute_difference_as_percent_of_the_mean_size": 10.0, "mean_absolute_difference_in_changes_between_members_as_percent_of_their_mean_size": 37.5}, "rev-vdW-DF2 against r²SCAN+rVV10": {"on_each_member's_sign": {"agree": 2, "disagree": 0}, "on_each_pair's_order": {"agree": 1, "disagree": 0}, "mean_difference": 0.005, "mean_absolute_difference_as_percent_of_the_mean_size": 3.3, "mean_absolute_difference_in_changes_between_members_as_percent_of_their_mean_size": 12.5}, "RPBE against r²SCAN+rVV10": {"on_each_member's_sign": {"agree": 2, "disagree": 0}, "on_each_pair's_order": {"agree": 1, "disagree": 0}, "mean_difference": 0.0, "mean_absolute_difference_as_percent_of_the_mean_size": 6.7, "mean_absolute_difference_in_changes_between_members_as_percent_of_their_mean_size": 25.0}}}, {"quantity": "the saddle's energy from the gas, in eV", "methods_and_checks": ["Plane-wave PAW DFT on slabs in the DFT code, with no zero-point terms. A learned potential proposed the structures, r²SCAN+rVV10 converged them, and any other method is a single point on those. This sort of step missed our check against measurements. Against 3 measured activation energies of hydrides' and HCl's sticking on Si(001) and Ge(001), with zero-point terms added and the lowest of our mechanisms for each, r²SCAN+rVV10 was off by 0.33 eV on average (98% of their mean size), and too low in each. On the same structures the error was 0.26 eV (77%) in HSE06-D3(BJ), 0.21 eV (62%) in rev-vdW-DF2, 0.19 eV (57%) in RPBE. An apparent activation energy of sticking is only a rough measure of the saddle's energy from the gas. RPBE has no dispersion term, so can put a state that dispersion binds, as it does a large adsorbed molecule, far too high. The methods' agreement is therefore also counted without it."], "members": [{"member": "(000-1) with bilayer steps, at an atom of a step's edge and the lower terrace's nearest (bare Si and bare C)", "r²SCAN+rVV10": -1.11, "HSE06-D3(BJ)": -1.46, "rev-vdW-DF2": -1.14, "RPBE": -0.49}, {"member": "(0001) with bilayer steps, at an atom of a step's edge and the lower terrace's nearest (bare C and bare Si)", "r²SCAN+rVV10": -1.33, "HSE06-D3(BJ)": -1.72, "rev-vdW-DF2": -1.36, "RPBE": -0.6}], "agreement": {"margin": 0.03, "all methods but RPBE": {"on_each_member's_sign": {"agree": 2, "disagree": 0}, "on_each_pair's_order": {"agree": 1, "disagree": 0}}, "all methods": {"on_each_member's_sign": {"agree": 2, "disagree": 0}, "on_each_pair's_order": {"agree": 1, "disagree": 0}}, "HSE06-D3(BJ) against r²SCAN+rVV10": {"on_each_member's_sign": {"agree": 2, "disagree": 0}, "on_each_pair's_order": {"agree": 1, "disagree": 0}, "mean_difference": -0.37, "mean_absolute_difference_as_percent_of_the_mean_size": 30.3, "mean_absolute_difference_in_changes_between_members_as_percent_of_their_mean_size": 18.2}, "rev-vdW-DF2 against r²SCAN+rVV10": {"on_each_member's_sign": {"agree": 2, "disagree": 0}, "on_each_pair's_order": {"agree": 1, "disagree": 0}, "mean_difference": -0.03, "mean_absolute_difference_as_percent_of_the_mean_size": 2.5, "mean_absolute_difference_in_changes_between_members_as_percent_of_their_mean_size": 0.0}, "RPBE against r²SCAN+rVV10": {"on_each_member's_sign": {"agree": 2, "disagree": 0}, "on_each_pair's_order": {"agree": 1, "disagree": 0}, "mean_difference": 0.675, "mean_absolute_difference_as_percent_of_the_mean_size": 55.3, "mean_absolute_difference_in_changes_between_members_as_percent_of_their_mean_size": 50.0}}}, {"quantity": "the adsorption energy, in eV", "methods_and_checks": ["Plane-wave PAW DFT on slabs in the DFT code, with no zero-point terms. A learned potential proposed the structures, r²SCAN+rVV10 converged them, and any other method is a single point on those. This sort of step missed our check against measurements. Against 3 measured activation energies of hydrides' and HCl's sticking on Si(001) and Ge(001), with zero-point terms added and the lowest of our mechanisms for each, r²SCAN+rVV10 was off by 0.33 eV on average (98% of their mean size), and too low in each. On the same structures the error was 0.26 eV (77%) in HSE06-D3(BJ), 0.21 eV (62%) in rev-vdW-DF2, 0.19 eV (57%) in RPBE. An apparent activation energy of sticking is only a rough measure of the saddle's energy from the gas. RPBE has no dispersion term, so can put a state that dispersion binds, as it does a large adsorbed molecule, far too high. The methods' agreement is therefore also counted without it."], "members": [{"member": "(000-1) with bilayer steps, at an atom of a step's edge and the lower terrace's nearest (bare Si and bare C)", "r²SCAN+rVV10": -1.3, "HSE06-D3(BJ)": -1.66, "rev-vdW-DF2": -1.34, "RPBE": -0.66}, {"member": "(0001) with bilayer steps, at an atom of a step's edge and the lower terrace's nearest (bare C and bare Si)", "r²SCAN+rVV10": -1.44, "HSE06-D3(BJ)": -1.82, "rev-vdW-DF2": -1.47, "RPBE": -0.71}], "agreement": {"margin": 0.03, "all methods but RPBE": {"on_each_member's_sign": {"agree": 2, "disagree": 0}, "on_each_pair's_order": {"agree": 1, "disagree": 0}}, "all methods": {"on_each_member's_sign": {"agree": 2, "disagree": 0}, "on_each_pair's_order": {"agree": 1, "disagree": 0}}, "HSE06-D3(BJ) against r²SCAN+rVV10": {"on_each_member's_sign": {"agree": 2, "disagree": 0}, "on_each_pair's_order": {"agree": 1, "disagree": 0}, "mean_difference": -0.37, "mean_absolute_difference_as_percent_of_the_mean_size": 27.0, "mean_absolute_difference_in_changes_between_members_as_percent_of_their_mean_size": 14.3}, "rev-vdW-DF2 against r²SCAN+rVV10": {"on_each_member's_sign": {"agree": 2, "disagree": 0}, "on_each_pair's_order": {"agree": 1, "disagree": 0}, "mean_difference": -0.035, "mean_absolute_difference_as_percent_of_the_mean_size": 2.6, "mean_absolute_difference_in_changes_between_members_as_percent_of_their_mean_size": 7.1}, "RPBE against r²SCAN+rVV10": {"on_each_member's_sign": {"agree": 2, "disagree": 0}, "on_each_pair's_order": {"agree": 1, "disagree": 0}, "mean_difference": 0.685, "mean_absolute_difference_as_percent_of_the_mean_size": 50.0, "mean_absolute_difference_in_changes_between_members_as_percent_of_their_mean_size": 64.3}}}, {"quantity": "the reaction energy, in eV", "methods_and_checks": ["Plane-wave PAW DFT on slabs in the DFT code, with no zero-point terms. A learned potential proposed the structures, r²SCAN+rVV10 converged them, and any other method is a single point on those. This sort of step missed our check against measurements. Against 3 measured activation energies of hydrides' and HCl's sticking on Si(001) and Ge(001), with zero-point terms added and the lowest of our mechanisms for each, r²SCAN+rVV10 was off by 0.33 eV on average (98% of their mean size), and too low in each. On the same structures the error was 0.26 eV (77%) in HSE06-D3(BJ), 0.21 eV (62%) in rev-vdW-DF2, 0.19 eV (57%) in RPBE. An apparent activation energy of sticking is only a rough measure of the saddle's energy from the gas. RPBE has no dispersion term, so can put a state that dispersion binds, as it does a large adsorbed molecule, far too high. The methods' agreement is therefore also counted without it."], "members": [{"member": "(000-1) with bilayer steps, at an atom of a step's edge and the lower terrace's nearest (bare Si and bare C)", "r²SCAN+rVV10": -3.62, "HSE06-D3(BJ)": -3.99, "rev-vdW-DF2": -3.56, "RPBE": -2.93}, {"member": "(0001) with bilayer steps, at an atom of a step's edge and the lower terrace's nearest (bare C and bare Si)", "r²SCAN+rVV10": -3.53, "HSE06-D3(BJ)": -3.97, "rev-vdW-DF2": -3.5, "RPBE": -2.71}], "agreement": {"margin": 0.03, "all methods but RPBE": {"on_each_member's_sign": {"agree": 2, "disagree": 0}, "on_each_pair's_order": {"agree": 0, "disagree": 0, "too_close_to_tell": 1}}, "all methods": {"on_each_member's_sign": {"agree": 2, "disagree": 0}, "on_each_pair's_order": {"agree": 0, "disagree": 0, "too_close_to_tell": 1}}, "HSE06-D3(BJ) against r²SCAN+rVV10": {"on_each_member's_sign": {"agree": 2, "disagree": 0}, "on_each_pair's_order": {"agree": 0, "disagree": 0, "too_close_to_tell": 1}, "mean_difference": -0.405, "mean_absolute_difference_as_percent_of_the_mean_size": 11.3, "mean_absolute_difference_in_changes_between_members_as_percent_of_their_mean_size": 77.8}, "rev-vdW-DF2 against r²SCAN+rVV10": {"on_each_member's_sign": {"agree": 2, "disagree": 0}, "on_each_pair's_order": {"agree": 1, "disagree": 0}, "mean_difference": 0.045, "mean_absolute_difference_as_percent_of_the_mean_size": 1.3, "mean_absolute_difference_in_changes_between_members_as_percent_of_their_mean_size": 33.3}, "RPBE against r²SCAN+rVV10": {"on_each_member's_sign": {"agree": 2, "disagree": 0}, "on_each_pair's_order": {"agree": 1, "disagree": 0}, "mean_difference": 0.755, "mean_absolute_difference_as_percent_of_the_mean_size": 21.1, "mean_absolute_difference_in_changes_between_members_as_percent_of_their_mean_size": 144.4}}}]}